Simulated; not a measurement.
{"formula": "SrScSn", "space_group": "Pnma", "property": "a calculation that gave no result", "of": {"calculation": "magnetocrystalline anisotropy", "settings": {"functional": "r2SCAN", "self-consistent": false}}, "method": {"name": "magnetocrystalline anisotropy, for the crystal as relaxed in r²SCAN", "program": "dft"}, "notes": ["The remaining notes are on the crystal's structure and ground state.", "r²SCAN can give a metal moments that are too large, or that the real one lacks, and can choose the wrong order."], "structure": {"cell": {"a": 8.429, "b": 4.793, "c": 9.206}, "sites": [["Sr", "4c", 0.0256, 0.25, 0.1736], ["Sc", "4c", 0.1257, 0.25, 0.5545], ["Sn", "4c", 0.2732, 0.25, 0.8747]], "relaxed_in": "r²SCAN", "starting_structure": "a calculated one from the Alexandria database"}, "ground_state": {"method": "r²SCAN", "program": "dft", "energy_above_hull_meV_per_atom": 69, "magnetic_order": "ferromagnetic"}, "notes_on_the_results": {"notes": ["The anisotropy is not settled, since the spins' response to spin–orbit coupling could not be solved."]}, "run_times": {"this_calculation": ["r²SCAN single point with force-theorem magnetic anisotropy, stopped by an error (12 atoms, 108 k-points, spin-polarised): 62 s on 16 vCPUs (Intel Xeon)."]}}